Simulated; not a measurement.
{"material": "amorphous Al₂O₃", "defect": "H in place of O", "method": "These results are calculated by density functional theory, in the hybrid HSE06 unless a key names another functional. The film is modelled by 6 periodic cells, with no surface, which were chosen from 8 for a low energy and a wide gap. First the learned potential PET-MAD-S 1.6 quenched them from the melt at about 60 K/ps, with springs to keep hot anions from pairing. r²SCAN then aged each by keeping whichever of over 100 local disturbances lowered it, and r²SCAN+rVV10 relaxed it to zero stress. Plain r²SCAN then relaxed its atoms once more. Each site is a random O atom of a cell. The film only relaxes about the defect, and isn't melted or annealed with it, so an impurity that was there during growth may be bonded otherwise. Our plane-wave PAW DFT code relaxed each charge at fixed volume and spin, first in r²SCAN (500 eV) from distorted starts and from the neighbouring charges' structures, and then in HSE06 (450 eV) from the best of those, at the k-point (¼, ¼, ¼), with Γ too for the band edges. Spin–orbit coupling and zero-point motion are left out. Charged cells have Kumagai and Oba's correction, and vertical levels that of Gake et al., both in our own code, with the film's dielectric constants from perturbation theory in r²SCAN, at Γ in one to three of its cells.", "known_error": "In our tests, mostly on vacancies, H and main-group guests in oxides and nitrides, a site's thermodynamic level in HSE06 moved by 0.05 eV in VASP at the same structures (root mean square), by 0.2 in a cell four times as large, and by 0.2 with 60% more starts, which moved a mean of six sites by 0.1. Most hardly moved, and a few by 1 eV or more. Those starts moved HSE06's vertical levels by 0.4 eV, and formation energies in both HSE06 and r²SCAN by 0.2, apart from two sites in Si₃N₄. Where we compared them, HSE06's gaps of such cells lay from about 1.5 eV under measured ones (SiO₂ and AlN) to about 1 over (Nb₂O₅), so whether a level near an edge is in a real film's gap isn't settled.", "check_against_measurements": "In HSE06, eleven vertical levels in amorphous oxides were 0.9 eV from measured absorption, photoemission and detrapping energies (root mean square), which misses our bar of 0.6, though an absorption also has the attraction that these leave out. The error in a change was 1.2 eV, against 2.1 for predicting none. HSE06's thermodynamic levels in two silicate glasses failed against redox potentials in melts: under 80% of pairs were in order, and changes were worse than predicting none. A melt compensates each charge and these cells don't, and the errors follow the defect's charge, by about 1 eV for each unit.", "definitions": "A level is the Fermi level at which two relaxed charges are equal in energy, whatever barrier lies between them. A vertical level keeps the atoms of its first charge, and has no attraction between electron and hole. Each method's edges are its own highest filled and lowest empty levels of the same cell with nothing added. They can be tail states, and they and the film's own traps can lie on the miscoordinated atoms that a fast quench leaves. U is the level at which a charge gains an electron less that at which it loses one. It is given only at sites where every carrier is on or beside the defect, so its mean needn't be the difference of the mean levels. A carrier counts as spread if under about half of it lies in a sphere of 15 atoms' volume. So small a cell can't hold a shallow, hydrogen-like state. A state with no unpaired electron is spin-restricted. Each method has its own state of each charge, which is the lowest that it found, except that one with a spread carrier has to be 0.7 eV lower to count, and one with a carrier trapped elsewhere 0.5 eV. Charges that weren't tried can be lower, as the film itself can trap further carriers. A bond is any contact within 0.45 Å of the covalent radii's sum that no third atom bridges at over 80°. Formation energies have the Fermi level at the method's own valence edge, and exchange atoms with H₂ molecules and O₂ molecules. They leave out what the glass itself gained, where undoing the defect shows a gain. An atom's spin or share is that in its Voronoi cell.", "charges_tried": ["+1", "0", "−1"], "site": "6 of 6", "place_angstrom": [4.92, 7.58, 6.72], "bonds_of_the_O_that_was_there_in_r2scan": "Al at 1.79, Al at 1.82, Al at 1.88 Å", "the_host_cells_atoms_by_number_of_bonds_in_r2scan": {"Al": {"4": 23, "5": 18, "6": 3}, "O": {"2": 2, "3": 60, "4": 4}}, "structure_before_relaxing_made_from_the_r2scan_host": {"lattice_angstrom": [[10.379, -0.126, -0.168], [-0.122, 10.994, 0.298], [-0.164, 0.294, 10.325]], "positions_angstrom": {"Al1": [9.37, 5.5, 9.98], "Al2": [4.65, 4.14, 8.92], "Al3": [6.24, 9.67, 0.53], "Al4": [5.31, 1.0, 8.33], "Al5": [2.15, 4.43, 6.67], "Al6": [9.16, 10.41, 7.39], "Al7": [10.15, 7.38, 1.06], "Al8": [6.72, 7.25, 6.27], "Al9": [5.57, 5.66, 3.26], "Al10": [0.75, 8.6, 6.04], "Al11": [1.83, 10.7, 7.97], "Al12": [3.55, 9.36, 9.43], "Al13": [1.16, 7.33, 8.89], "Al14": [2.05, 1.73, 5.33], "Al15": [7.47, 1.43, 6.8], "Al16": [10.28, 11.08, 3.56], "Al17": [8.65, 8.2, 3.78], "Al18": [3.04, 5.98, 4.01], "Al19": [3.95, 3.55, 1.84], "Al20": [4.0, 6.62, 7.93], "Al21": [2.92, 0.42, 2.65], "Al22": [7.67, 2.97, 0.29], "Al23": [0.22, 1.63, 0.87], "Al24": [8.01, 4.48, 5.14], "Al25": [8.55, 0.62, 9.44], "Al26": [1.61, 8.7, 3.57], "Al27": [1.1, 4.72, 2.21], "Al28": [7.91, 8.29, 9.04], "Al29": [9.87, 2.8, 3.22], "Al30": [7.86, 5.78, 2.03], "Al31": [0.35, 6.05, 4.68], "Al32": [4.38, 8.55, 2.34], "Al33": [7.7, 0.39, 2.15], "Al34": [0.78, 10.07, 10.88], "Al35": [10.03, 5.36, 7.37], "Al36": [4.69, 3.72, 5.64], "Al37": [6.99, 10.04, 4.84], "Al38": [2.98, 2.4, 10.17], "Al39": [3.97, 9.02, 6.15], "Al40": [5.11, 0.81, 4.88], "Al41": [5.52, 6.89, 0.17], "Al42": [7.06, 4.31, 7.69], "Al43": [6.58, 2.65, 3.2], "Al44": [0.52, 2.28, 8.1], "O45": [4.55, 5.19, 4.71], "O46": [7.18, 8.22, 4.81], "O47": [6.41, 8.48, 9.95], "O48": [0.77, 9.97, 4.61], "O49": [6.97, 5.53, 6.29], "O50": [1.69, 1.3, 7.05], "O51": [0.57, 3.09, 1.83], "O52": [8.92, 2.34, 10.09], "O53": [8.6, 4.95, 8.4], "O54": [5.81, 9.51, 2.21], "O55": [10.44, 4.52, 3.46], "O56": [5.61, 1.06, 6.58], "O57": [8.2, 3.13, 3.87], "O58": [7.76, 3.13, 6.46], "O59": [5.17, 9.98, 5.28], "O60": [2.89, 7.78, 8.69], "O61": [2.81, 4.63, 2.67], "O62": [3.76, 3.77, 0.11], "O63": [8.71, 7.18, 10.12], "O64": [7.9, 10.87, 6.22], "O65": [0.64, 3.85, 7.33], "O66": [8.39, 4.48, 0.94], "O67": [7.63, 10.67, 0.83], "O68": [3.2, 5.08, 7.87], "O69": [5.5, 3.97, 2.48], "O70": [1.29, 2.3, 9.73], "O71": [0.74, 8.18, -0.24], "O72": [1.93, 5.6, 5.42], "O73": [5.42, 2.56, 4.56], "O74": [4.33, 7.06, 3.25], "O75": [9.32, 1.2, 2.35], "O76": [6.41, 3.8, 9.38], "O77": [3.05, 9.62, 2.83], "O78": [6.94, 1.99, 1.59], "O79": [3.31, 0.85, 4.36], "O80": [7.06, 1.18, 8.53], "O81": [4.19, 8.06, 0.6], "O82": [9.46, 1.14, 7.66], "O83": [2.98, 3.16, 5.77], "O84": [8.5, 10.0, 3.59], "O85": [2.47, 8.45, 5.41], "O86": [6.21, 6.28, 1.62], "O87": [0.34, 5.85, 1.19], "O88": [2.14, 10.47, 9.74], "O89": [10.05, 7.63, 4.68], "O90": [1.61, 6.89, 3.4], "O91": [10.93, 8.78, 1.91], "O92": [3.58, 1.74, 1.61], "O93": [5.32, 3.91, 7.24], "O94": [10.02, 11.2, 10.48], "O95": [4.12, 2.17, 8.88], "O96": [3.39, 10.0, 7.56], "O97": [0.5, 5.73, 9.14], "O98": [4.87, 10.58, 9.69], "O99": [1.16, 11.48, 2.37], "O100": [6.63, 0.63, 3.67], "O101": [5.1, 6.08, 9.18], "O102": [7.79, 7.94, 7.4], "O103": [0.53, 7.24, 7.24], "O104": [0.4, 9.88, 7.29], "O105": [7.31, 5.49, 3.72], "O106": [0.53, 1.77, 4.43], "O107": [8.49, 9.93, 8.92], "O108": [8.81, 7.24, 2.33], "O109": [9.52, 5.26, 5.68], "H110": [4.92, 7.58, 6.72]}}, "gap_in_hse06_ev": 5.28, "gap_in_r2scan_ev": 4.16, "levels": [{"charges": "+1/0", "above_valence_edge_in_hse06_ev": 4.9, "below_conduction_edge_in_hse06_ev": 0.37, "above_valence_edge_in_r2scan_ev": 3.91}, {"charges": "0/−1", "above_valence_edge_in_hse06_ev": 4.01, "below_conduction_edge_in_hse06_ev": 1.26, "above_valence_edge_in_r2scan_ev": 3.3}, {"charges": "+1/−1", "above_valence_edge_in_hse06_ev": 4.46, "below_conduction_edge_in_hse06_ev": 0.82, "above_valence_edge_in_r2scan_ev": 3.61}], "vertical_levels": [{"from_charge": "0", "to_charge": "+1", "above_valence_edge_in_hse06_ev": 1.73, "below_conduction_edge_in_hse06_ev": 3.54}, {"from_charge": "0", "to_charge": "−1", "above_valence_edge_in_hse06_ev": 5.52, "below_conduction_edge_in_hse06_ev": -0.24, "notes_on_hse06": ["Here it lies within the conduction band."]}, {"from_charge": "−1", "to_charge": "0", "above_valence_edge_in_hse06_ev": 2.22, "below_conduction_edge_in_hse06_ev": 3.06}], "u_by_charge_in_hse06_ev": {"0": -0.89}, "states_in_hse06": [{"charge": "+1", "unpaired_electrons": 0, "lowest_of_the_charges_tried_at_fermi_levels": "below 4.46 eV", "formation_energy_in_hse06_ev": 2.46, "formation_energy_in_r2scan_ev": 3.59, "correction_included_in_hse06_ev": 0.15, "bonds_of_the_added_H": "Al at 1.71, Al at 1.77 Å", "unpaired_electrons_tried_in_either_method": [0], "starts": {"HSE06": 1, "r²SCAN": 9}, "largest_force_ev_per_angstrom": 0.021, "relaxed_positions_of_atoms_that_moved_over_0.15_angstrom": {"Al6": [9.02, 10.14, 7.37], "Al8": [8.03, 7.16, 5.95], "Al10": [0.66, 8.44, 6.04], "Al17": [8.94, 8.46, 3.72], "Al20": [3.87, 6.61, 8.02], "Al31": [0.36, 5.92, 4.76], "Al34": [0.72, 10.02, 10.73], "Al35": [10.11, 5.13, 7.46], "Al44": [0.52, 2.13, 8.13], "O46": [7.43, 8.32, 4.76], "O48": [0.27, 9.54, 4.35], "O49": [7.24, 5.65, 6.34], "O65": [0.72, 3.72, 7.4], "O71": [0.51, 8.18, -0.42], "O84": [8.44, 10.17, 3.47], "O85": [2.34, 8.63, 5.35], "O89": [9.7, 7.35, 4.98], "O90": [1.51, 6.91, 3.59], "O91": [11.17, 8.67, 1.73], "O93": [5.36, 4.06, 7.21], "O102": [8.33, 8.18, 7.34], "O103": [0.65, 7.07, 7.2], "O108": [8.93, 7.34, 2.35], "O109": [9.61, 5.02, 5.76], "H110": [4.46, 7.54, 6.71]}}, {"charge": "0", "unpaired_electrons": 1, "carriers": "on or beside the defect", "formation_energy_in_hse06_ev": 7.36, "formation_energy_in_r2scan_ev": 7.5, "bonds_of_the_added_H": "Al at 1.72, Al at 1.97 Å", "atoms_with_most_spin": [{"atom": "Al20", "spin": 0.37, "from_the_added_atom_angstrom": 2.5, "bonds": "O at 1.75, O at 1.76, O at 1.77 Å"}, {"atom": "H110", "spin": 0.18}, {"atom": "Al39", "spin": 0.14, "from_the_added_atom_angstrom": 2.0, "bonds": "O at 1.77, O at 1.79, O at 1.82, H at 1.97 Å"}], "unpaired_electrons_tried_in_either_method": [1], "starts": {"HSE06": 1, "r²SCAN": 16}, "largest_force_ev_per_angstrom": 0.015, "relaxed_positions_of_atoms_that_moved_over_0.15_angstrom": {"Al6": [9.03, 10.18, 7.39], "Al8": [7.11, 7.35, 6.27], "Al17": [8.76, 8.29, 3.71], "Al20": [3.76, 6.63, 7.98], "O46": [7.34, 8.27, 4.78], "O49": [7.09, 5.62, 6.34], "O60": [2.76, 7.78, 8.88], "O71": [0.56, 8.25, -0.27], "O102": [8.19, 8.18, 7.36], "H110": [5.53, 7.86, 6.72]}}, {"charge": "−1", "unpaired_electrons": 0, "carriers": "on or beside the defect", "lowest_of_the_charges_tried_at_fermi_levels": "above 4.46 eV", "formation_energy_in_hse06_ev": 11.37, "formation_energy_in_r2scan_ev": 10.8, "correction_included_in_hse06_ev": 0.33, "bonds_of_the_added_H": "Al at 1.67, Al at 1.90 Å", "shortest_new_or_shortened_unbridged_contacts_between_the_films_cations": ["Al20–Al39 at 2.63 Å"], "other_minima": [{"uncorrected_energy_over_this_in_hse06_ev": -0.31, "unpaired_electrons": 0, "carriers": "some trapped elsewhere in the film"}], "unpaired_electrons_tried_in_either_method": [0, 2], "starts": {"HSE06": 2, "r²SCAN": 27}, "largest_force_ev_per_angstrom": 0.018, "relaxed_positions_of_atoms_that_moved_over_0.15_angstrom": {"Al2": [4.66, 4.31, 8.9], "Al6": [9.02, 10.16, 7.37], "Al8": [8.0, 7.18, 6.0], "Al10": [0.68, 8.38, 6.07], "Al11": [1.8, 10.56, 7.86], "Al12": [3.67, 9.28, 9.28], "Al17": [8.94, 8.47, 3.74], "Al20": [4.0, 6.87, 7.91], "Al28": [8.08, 8.29, 9.15], "Al31": [0.35, 5.91, 4.75], "Al34": [0.74, 9.98, 10.66], "Al35": [10.1, 5.12, 7.45], "Al39": [3.92, 8.81, 6.15], "Al44": [0.55, 2.13, 8.12], "O46": [7.43, 8.33, 4.79], "O47": [6.62, 8.53, 10.09], "O48": [0.21, 9.54, 4.26], "O49": [7.25, 5.64, 6.32], "O60": [2.71, 7.73, 8.89], "O63": [8.59, 7.0, 10.25], "O65": [0.76, 3.73, 7.41], "O71": [0.36, 8.15, -0.46], "O81": [4.29, 8.16, 0.63], "O84": [8.38, 10.17, 3.48], "O85": [2.28, 8.65, 5.3], "O88": [2.1, 10.34, 9.61], "O89": [9.7, 7.34, 5.0], "O90": [1.49, 6.89, 3.56], "O91": [11.24, 8.63, 1.67], "O93": [5.36, 4.05, 7.2], "O102": [8.33, 8.16, 7.4], "O103": [0.59, 7.01, 7.24], "O104": [0.34, 9.78, 7.15], "O108": [8.94, 7.36, 2.36], "O109": [9.61, 4.99, 5.74], "H110": [4.9, 8.39, 8.59]}}]}